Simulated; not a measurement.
{"property": "formation energy and charge levels of a defect in a 2D semiconductor or insulator", "host": "monolayer MoSe₂ (2H)", "formula": "MoSe2", "defect": "Ga on a site of Mo", "symbol": "Ga_Mo", "series": ["Atoms on a site of Mo, in monolayer MoSe₂, with what is put in changing", "Monolayers with Ga on the site of a cation, with the host changing"], "method": "Plane-wave PAW DFT in our DFT code, on a free-standing monolayer that repeats only in its plane, with no symmetry and no vibrations. r²SCAN+rVV10 made 89 rough relaxations in a cell of 48 sites at one k-point, from different sites, remade bonds, random moves and net spins, and from the lowest neutral shapes among 120 relaxations in the learned potential PET-MAD and in another. r²SCAN+rVV10 relaxed the lowest few at each charge in the main cell of 108 sites at Γ, and HSE06, which has no dispersion here, relaxed the lowest few of those, and each charge's shape at the next. r²SCAN+rVV10 also tried HSE06's lowest. rev-vdW-DF2 relaxed only r²SCAN+rVV10's lowest, or failing that HSE06's. Each of these three functionals has its own lattice, which is held. Forces were brought under 0.025 eV/Å. The charges from −2 to +2 were tried. The screened hybrid is a single point on HSE06's structure. It is r²SCAN with a share of exact exchange that follows the sheet's calculated screening, from 6% at short range to 100% at long range. Spin–orbit coupling is only in the values that name it, which are single points with any moment along the normal. Each listed charge's lowest state in the main cell was tested by our DFT code's search for lower electronic states. A charged cell is corrected to a lone defect by our own form of the dielectric-slab correction (after Komsa and others, Phys. Rev. X 4, 031044), with r²SCAN+rVV10's static polarisabilities and the far atoms' potentials.", "lab_check_and_known_error": "This kind missed its lab check for levels, sites and ionisation energies, and passed it for the type of doping. The levels were measured by tunnelling in Mo and W dichalcogenides on substrates, while these sheets are free, and are themselves uncertain by 0.1 to 0.35 eV. With spin–orbit shifts added, HSE06's one-electron levels missed 21 measured depths by 0.30 eV on average (14% of the gap, against a mark of 10%), mostly by being shallower, and ordered 87% of clearly different pairs rightly. Its charge transition levels missed 12 by 0.29 eV (15%), the screened hybrid's by 0.27 (14%), and both ordered only 55% rightly. HSE06 had the measured type of doping in 24 of 26 cases, and the site, shape or spin in 10 of 14, some of them measured on thicker crystals, and two hosts' ionisation energies missed by 3% on average. Before doubtful measurements were set aside those were 25 of 29, 10 of 15 and, for three hosts, 6%. No formation energy was checked against a measurement. In r²SCAN+rVV10, and mostly in Mo and W dichalcogenides, a cell about twice as large moved formation energies and levels by 0.02 eV on average (under 1% of the mean energy or gap), though a shallow carrier's can move by 0.2. In that functional VASP repeated 49 formation energies to 0.02 eV on average (0.7% of their mean size), and 99 levels to under 0.01 eV (0.3% of the gap). In 59 cases from across this kind, a search with three times the starts found an HSE06 state that was over 0.1 eV lower (4% of a typical gap) at 10 of 195 charges, by up to 0.85 eV, though at none in a Mo or W dichalcogenide.", "definitions": "A defect counts as named while its guests stay near their sites and no other atom leaves its own by most of a bond. Other defects of the same atoms, such as swaps, weren't searched in full. Charge transition levels are thermodynamic, between the lowest shapes and spins found at each charge, and include the weakly screened energy of charging a sheet in vacuum. Of the band gaps, only the screened hybrid's and G₀W₀'s have that energy too, so a level just beyond another method's edge (a negative depth) can be inside a free sheet's gap. The screened hybrid's depths can be a few tenths of an eV too large, as its gap is mostly wider than G₀W₀'s and lacks spin–orbit coupling. A substrate or a dielectric would narrow the gap, and make donors and acceptors shallower. A carrier spreads over the cell if its mean weight on the outer half of the atoms is over 60% of that on all. A charge that is only such a carrier isn't counted, and a method that doesn't hold a charge has no value for its levels. A defect that is positive at mid-gap acts as a donor, and one that is negative as an acceptor, while a neutral one may still be a deep trap. There two charges are given where a level lies within 0.1 eV, and a neutral defect's spread carrier counts as given up. The screening length is 2π times the in-plane polarisability. One-electron levels are Kohn–Sham eigenvalues above that method's valence band, aligned by the far atoms with no charge correction. They're among the ten bands on either side of the last filled one, less those that spread over the cell. Without spin or spin–orbit coupling each holds two electrons. HSE06's solid reservoirs have r²SCAN+rVV10's cells, which are scaled to its own minimum unless they hold layers, chains or molecules. In a limit that is rich in one of the host's elements, the monolayer sets the other's, and no further compound is considered. A method in which the monolayer is unstable against its elements has no such limits. Heights count from the bent sheet, and nearest atoms are in Å from the defect's middle, with z along the normal. Moments are Hirshfeld's. A small v is a vacancy.", "notes": ["Ga_Mo(+1) has another spin within 0.05 eV in HSE06, so its spin is undecided.", "Ga_Mo(0) has another spin within 0.05 eV in HSE06, so its spin is undecided.", "Ga_Mo(-1) is counted, in r²SCAN+rVV10 and the runs that start from it, with another shape. There: One Ga lies 0.35 Å along the normal and 0.37 Å sideways from a site of Mo, with 5 Se at 2.45 (×2), 2.51 (×2) and 2.53 Å and 2 Mo at 3.09 Å. From it, that site's other neighbours are 1 Se at 3.30 Å.", "Ga_Mo(-1) has another spin within 0.05 eV in HSE06, so its spin is undecided.", "Ga_Mo(-2) has opposed moments in HSE06, which favours them, so it may be a broken-symmetry stand-in for the true spin state. Its largest moment is 0.5 μB there, and 0.5 in r²SCAN+rVV10.", "In r²SCAN+rVV10 the level to the charge +2 lies well inside the valence band, and isn't listed.", "In HSE06 the charge +1 is stable over less than 0.15 eV, which is within the method's error.", "In HSE06 the charge -2 is stable over less than 0.15 eV, which is within the method's error."], "host_values": {"lattice_constants_Å": {"HSE06": [3.281], "r²SCAN+rVV10": [3.304], "rev-vdW-DF2": [3.304]}, "bonds_in_HSE06_Å": {"Mo–Se": [2.51]}, "band_gap_eV": {"HSE06": 1.98, "screened hybrid": 2.44, "r²SCAN+rVV10": 1.57, "rev-vdW-DF2": 1.49, "r²SCAN+rVV10 with spin–orbit coupling": 1.46, "G₀W₀ from r²SCAN, on HSE06's structure": 2.18}, "valence_band_from_the_vacuum_eV": {"HSE06": -5.72, "screened hybrid": -5.99, "r²SCAN+rVV10": -5.58, "rev-vdW-DF2": -5.53, "r²SCAN+rVV10 with spin–orbit coupling": -5.48}, "static_screening_length_in_r²SCAN+rVV10_Å": 49.5, "carriers_trapped_by_the_perfect_sheet": {"about": "In the same cells and methods, the sheet with no defect was searched for a pair of holes or of electrons that traps itself, from joined atoms and broken bonds, and in HSE06 for a single carrier, from a few distortions. A positive depth means that they are lower trapped than in the band, and a negative one that the state is metastable. No barrier to trapping was calculated, and none of this was checked against a measurement.", "states": [{"carriers": "an electron", "structure_in_HSE06": "No bond is made or broken. The largest moment is 0.53 μB, on Mo.", "transition": "(0/-1)", "below_the_conduction_band_eV": {"HSE06": -0.29, "screened hybrid": -0.07}}]}, "formation_energy_eV_per_formula_unit": {"HSE06": -2.31, "r²SCAN+rVV10": -2.05, "rev-vdW-DF2": -1.85}}, "formation_energy_when_neutral_eV": {"from solid Ga (Cmce) and bcc Mo": {"HSE06": 4.14, "r²SCAN+rVV10": 3.9, "rev-vdW-DF2": 4.02}, "on the two limits": "They are lower bounds, since a guest's own compounds with the host's elements may form first, which can raise them by several eV.", "Mo-rich, with Ga from solid Ga (Cmce)": {"HSE06": 4.14, "r²SCAN+rVV10": 3.9, "rev-vdW-DF2": 4.02}, "Se-rich, with Ga from solid Ga (Cmce)": {"HSE06": 1.83, "r²SCAN+rVV10": 1.86, "rev-vdW-DF2": 2.17}}, "charge_with_the_Fermi_level_at_mid_gap": {"HSE06": "0", "screened hybrid": "0", "r²SCAN+rVV10": "0", "rev-vdW-DF2": "0"}, "charges_stable_within_the_gap": {"HSE06": [1, 0, -1, -2], "screened hybrid": [1, 0, -1, -2]}, "charge_transition_levels": [{"transition": "(+1/0)", "from_the_vacuum_eV": {"HSE06": -5.7, "screened hybrid": -5.69, "r²SCAN+rVV10": -5.68, "rev-vdW-DF2": -5.6, "r²SCAN+rVV10 with spin–orbit coupling": -5.67}, "above_the_valence_band_eV": {"HSE06": 0.02, "screened hybrid": 0.3, "r²SCAN+rVV10": -0.1, "rev-vdW-DF2": -0.07, "r²SCAN+rVV10 with spin–orbit coupling": -0.19}, "below_the_conduction_band_eV": {"HSE06": 1.95, "screened hybrid": 2.14, "r²SCAN+rVV10": 1.67, "rev-vdW-DF2": 1.56, "r²SCAN+rVV10 with spin–orbit coupling": 1.65}}, {"transition": "(0/-1)", "caution": "Some of these results are doubtful; see the notes after them.", "from_the_vacuum_eV": {"HSE06": -4.56, "screened hybrid": -4.57, "r²SCAN+rVV10": -4.61, "rev-vdW-DF2": -4.68, "r²SCAN+rVV10 with spin–orbit coupling": -4.6}, "above_the_valence_band_eV": {"HSE06": 1.16, "screened hybrid": 1.42, "r²SCAN+rVV10": 0.97, "rev-vdW-DF2": 0.85, "r²SCAN+rVV10 with spin–orbit coupling": 0.88}, "below_the_conduction_band_eV": {"HSE06": 0.81, "screened hybrid": 1.02, "r²SCAN+rVV10": 0.6, "rev-vdW-DF2": 0.64, "r²SCAN+rVV10 with spin–orbit coupling": 0.59}, "notes_on_the_results": {"caution": ["At the charge -1, r²SCAN+rVV10 has another shape or spin than HSE06, and rev-vdW-DF2 starts from that."]}}, {"transition": "(-1/-2)", "caution": "Some of these results are doubtful; see the notes after them.", "from_the_vacuum_eV": {"HSE06": -3.83, "screened hybrid": -3.82, "r²SCAN+rVV10": -3.86, "rev-vdW-DF2": -3.95, "r²SCAN+rVV10 with spin–orbit coupling": -3.85}, "above_the_valence_band_eV": {"HSE06": 1.9, "screened hybrid": 2.16, "r²SCAN+rVV10": 1.72, "rev-vdW-DF2": 1.58, "r²SCAN+rVV10 with spin–orbit coupling": 1.63}, "below_the_conduction_band_eV": {"HSE06": 0.08, "screened hybrid": 0.27, "r²SCAN+rVV10": -0.15, "rev-vdW-DF2": -0.09, "r²SCAN+rVV10 with spin–orbit coupling": -0.16}, "notes_on_the_results": {"caution": ["At the charge -1, r²SCAN+rVV10 has another shape or spin than HSE06, and rev-vdW-DF2 starts from that."]}}], "agreement_of_the_methods": "HSE06, r²SCAN+rVV10 and rev-vdW-DF2 agree on the sign of the formation energy from the elements, and span 0.24 eV, or 6% of the largest. HSE06, screened hybrid, r²SCAN+rVV10 and rev-vdW-DF2 agree on its charge at mid-gap. From the vacuum, the 4 functionals' (+1/0) levels span 0.10 eV, or 5% of HSE06's gap. From the vacuum, the 4 functionals' (0/-1) levels span 0.12 eV, or 6% of HSE06's gap. From the vacuum, the 4 functionals' (-1/-2) levels span 0.13 eV, or 7% of HSE06's gap.", "states": [{"charge": 1, "method": "HSE06", "net_spin_μB": 2, "structure": "One Ga lies 0.68 Å along the normal and 0.18 Å sideways from a site of Mo, with 4 Se at 2.40 (×3) and 2.48 Å and 2 Mo at 3.28 Å. From it, that site's other neighbours are 2 Se at 3.17 Å. The sheet bends by 0.2 Å across the cell.", "largest_moments_μB": ["Mo 0.50", "Mo 0.50", "Mo 0.39", "Mo 0.38", "Mo 0.06", "Mo 0.06", "Ga 0.05"], "Bader_charges_e": ["Ga +1.09"], "one_electron_levels_in_the_gap_eV": {"HSE06": ["0.81: up, empty, 62% on Mo, 37% on Se", "1.60: up, empty, 74% on Mo, 26% on Se", "1.96: up, empty, 56% on Mo, 42% on Se", "0.89: down, empty, 60% on Mo, 39% on Se", "1.01: down, empty, 67% on Mo, 31% on Se", "1.08: down, empty, 69% on Mo, 27% on Se"], "r²SCAN+rVV10 with spin–orbit coupling": ["0.01: filled", "0.37: empty", "0.43: empty", "0.54 (×2): empty", "1.15: empty"]}, "charge_correction_eV": 0.7, "nearest_atoms": ["Ga 0.00 0.00 -0.78", "Se 1.27 -0.73 1.21", "Se 1.76 -1.01 -2.04", "Se -0.15 2.21 -1.72", "Se -1.98 -0.97 -1.73", "Se -1.89 -0.95 1.58", "Se -0.12 2.12 1.58", "Mo 1.54 -2.83 -0.19", "Mo 3.23 0.09 -0.19", "Mo -1.77 3.07 0.06", "Mo -3.54 0.00 0.06", "Mo -1.88 -2.87 -0.05", "Mo 1.55 3.07 -0.05", "Se -0.20 -3.75 -1.74", "Se 3.15 2.06 -1.74"], "next_states_found": [{"higher_by_eV": {"HSE06": 0.01}, "net_spin_μB": 0, "structure": "One Ga lies 0.70 Å along the normal and 0.18 Å sideways from a site of Mo, with 4 Se at 2.40 (×3) and 2.48 Å and 2 Mo at 3.29 Å. From it, that site's other neighbours are 2 Se at 3.19 Å. The sheet bends by 0.2 Å across the cell. Its moments are opposed (a broken-symmetry state), so this isn't a true gap between multiplets."}, {"higher_by_eV": {"HSE06": 0.03}, "net_spin_μB": 2, "structure": "One Ga lies on a site of Mo, with 6 Se at 2.56 (×2), 2.58 (×2) and 2.61 (×2) Å."}]}, {"charge": 0, "method": "HSE06", "net_spin_μB": 3, "structure": "One Ga lies on a site of Mo, with 6 Se at 2.58 Å.", "largest_moments_μB": ["Mo 0.46", "Mo 0.46", "Mo 0.46", "Mo 0.46", "Mo 0.46", "Mo 0.46", "Ga 0.08"], "Bader_charges_e": ["Ga +1.15"], "one_electron_levels_in_the_gap_eV": {"HSE06": ["0.12 (×2): up, filled, 69% on Mo, 30% on Se", "1.56: up, empty, 74% on Mo, 26% on Se", "1.22 (×3): down, empty, 68% on Mo, 29% on Se"], "r²SCAN+rVV10 with spin–orbit coupling": ["0.02: filled", "0.13: filled", "0.67 (×2): empty", "0.73: empty", "1.15: empty"]}, "nearest_atoms": ["Ga 0.00 0.00 0.00", "Se 1.72 -1.00 1.63", "Se 0.00 1.99 -1.63", "Se -1.73 -1.00 1.63", "Se 1.73 -1.00 -1.63", "Se -1.73 -1.00 -1.63", "Se 0.00 1.99 1.63", "Mo -1.67 2.96 0.00", "Mo 1.67 2.96 0.00", "Mo 1.73 -2.93 0.00", "Mo 3.40 -0.03 0.00", "Mo -3.40 -0.03 0.00", "Mo -1.73 -2.93 0.00"], "next_states_found": [{"higher_by_eV": {"HSE06": 0.04}, "net_spin_μB": 1, "structure": "One Ga lies on a site of Mo, with 6 Se at 2.57 Å. Its moments are opposed (a broken-symmetry state), so this isn't a true gap between multiplets."}]}, {"charge": -1, "method": "HSE06", "net_spin_μB": 2, "structure": "One Ga lies on a site of Mo, with 6 Se at 2.55 (×4) and 2.62 (×2) Å.", "largest_moments_μB": ["Mo 0.50", "Mo 0.50", "Mo 0.45", "Mo 0.45", "Mo 0.08", "Mo 0.08", "Ga 0.05"], "Bader_charges_e": ["Ga +1.16"], "one_electron_levels_in_the_gap_eV": {"HSE06": ["0.10: up, filled, 70% on Mo, 27% on Se", "0.24: up, filled, 66% on Mo, 32% on Se", "0.49: up, filled, 68% on Mo, 29% on Se", "1.69: up, empty, 70% on Mo, 29% on Se", "0.01: down, filled, 85% on Se, 10% on Mo", "0.50: down, filled, 68% on Mo, 30% on Se", "1.31: down, empty, 71% on Mo, 25% on Se", "1.37: down, empty, 66% on Mo, 32% on Se"], "r²SCAN+rVV10 with spin–orbit coupling": ["0.05: filled", "0.19: filled", "0.25: filled", "0.35 (×2): filled", "0.87 (×2): empty", "1.30: empty"]}, "charge_correction_eV": 0.74, "nearest_atoms": ["Ga 0.00 0.00 0.00", "Se 1.70 -0.97 1.63", "Se 1.70 -0.97 -1.63", "Se -1.70 -0.97 -1.63", "Se -1.70 -0.97 1.62", "Se 0.00 2.05 -1.62", "Se 0.00 2.05 1.63", "Mo 1.66 -2.92 0.00", "Mo -1.67 -2.92 0.00", "Mo 3.39 -0.03 0.00", "Mo -3.39 -0.03 0.00", "Mo -1.66 3.02 0.00", "Mo 1.66 3.02 0.00"], "next_states_found": [{"higher_by_eV": {"HSE06": 0.01}, "net_spin_μB": 2, "structure": "One Ga lies 0.28 Å along the normal and 0.27 Å sideways from a site of Mo, with 5 Se at 2.47 (×2) and 2.52 (×3) Å and 2 Mo at 3.16 Å. From it, that site's other neighbours are 1 Se at 3.12 Å."}, {"higher_by_eV": {"HSE06": 0.03}, "net_spin_μB": 0, "structure": "One Ga lies on a site of Mo, with 6 Se at 2.55 (×4) and 2.61 (×2) Å. Its moments are opposed (a broken-symmetry state), so this isn't a true gap between multiplets."}]}, {"charge": -2, "method": "HSE06", "net_spin_μB": 1, "structure": "One Ga lies on a site of Mo, with 6 Se at 2.52 (×2) and 2.58 (×4) Å.", "largest_moments_μB": ["Mo 0.53", "Mo 0.53", "Mo -0.38", "Mo -0.37", "Mo 0.33", "Mo 0.32", "Mo 0.09"], "Bader_charges_e": ["Ga +1.17"], "one_electron_levels_in_the_gap_eV": {"HSE06": ["0.08 (×2): up, filled, 86% on Se, 10% on Mo", "0.28: up, filled, 66% on Mo, 31% on Se", "0.50: up, filled, 70% on Mo, 28% on Se", "0.59: up, filled, 67% on Mo, 31% on Se", "1.86: up, empty, 63% on Mo, 36% on Se", "0.06: down, filled, 86% on Se, 10% on Mo", "0.12: down, filled, 86% on Se, 10% on Mo", "0.49: down, filled, 66% on Mo, 32% on Se", "0.63: down, filled, 69% on Mo, 27% on Se", "1.50: down, empty, 67% on Mo, 31% on Se"], "r²SCAN+rVV10 with spin–orbit coupling": ["0.03 (×2): filled", "0.07 (×2): filled", "0.26: filled", "0.52 (×2): filled", "0.56 (×2): filled", "0.95: empty", "1.46: empty"]}, "charge_correction_eV": 2.93, "nearest_atoms": ["Ga 0.00 0.00 0.00", "Se 1.68 -0.97 1.62", "Se 1.68 -0.97 -1.62", "Se -1.74 -1.00 1.62", "Se 0.00 2.01 -1.62", "Se 0.00 2.01 1.62", "Se -1.74 -1.00 -1.62", "Mo 1.69 -2.93 0.00", "Mo 3.38 0.00 0.00", "Mo -1.72 -2.95 0.00", "Mo 1.69 2.97 0.00", "Mo -3.43 -0.08 0.00", "Mo -1.65 3.01 0.00"]}], "lowest_neutral_shapes_of_the_search": [{"method": "r²SCAN+rVV10, roughly, in the small cell", "above_the_lowest_eV": 0.0, "net_spin_μB": 3, "structure": "One Ga lies on a site of Mo, with 6 Se at 2.58 Å."}, {"method": "r²SCAN+rVV10, roughly, in the small cell", "above_the_lowest_eV": 0.18, "net_spin_μB": 1, "structure": "One Ga lies 0.51 Å along the normal and 0.33 Å sideways from a site of Mo, with 5 Se at 2.41 (×2), 2.47, 2.53 and 2.66 Å and 2 Mo at 3.11 and 3.16 Å. From it, that site's other neighbours are 1 Se at 3.38 Å."}], "run_times": ["r²SCAN+rVV10 single point in our DFT code (48 atoms): 16 s on 4 vCPUs (AMD EPYC).", "r²SCAN+rVV10 rough relaxations of the search, up to eight in turn, in our DFT code, 24 runs (48 atoms): 53 to 1,634 s each on 4 vCPUs (AMD EPYC 9755).", "relaxations with a learned potential, and not DFT (48 atoms): 8 s on one shared H100.", "relaxations with the learned potential PET-MAD, and not DFT (48 atoms): 109 s on 16 vCPUs (AMD EPYC).", "r²SCAN+rVV10 single point in our DFT code, 6 runs (108 atoms): 37 to 153 s each on 16 vCPUs (AMD EPYC, AMD EPYC 9755, Intel Xeon 6975P-C).", "r²SCAN+rVV10 relaxation in our DFT code, 17 runs (108 atoms): 105 to 472 s each on 16 vCPUs (AMD EPYC 9755, Intel Xeon 6975P-C, Intel Xeon Platinum 8488C).", "HSE06 single point in our DFT code (108 atoms): 18 s on one H200.", "HSE06 relaxation in our DFT code, 15 runs (108 atoms): 16 to 45 s each on one H100.", "HSE06 search for a lower electronic state in our DFT code, 6 runs (108 atoms): 44 to 69 s each on one H100.", "r²SCAN+rVV10 search for a lower electronic state in our DFT code, 8 runs (108 atoms): 406 to 2,445 s each on 16 vCPUs (AMD EPYC 9755, Intel Xeon 6975P-C, Intel Xeon Platinum 8488C).", "screened hybrid single point in our DFT code (108 atoms): 23 s on one H200.", "screened hybrid single point with a search for a lower electronic state in our DFT code, 4 runs (108 atoms): 102 to 125 s each on one H100.", "rev-vdW-DF2 single point in our DFT code (108 atoms): 30 s on 16 vCPUs (AMD EPYC).", "rev-vdW-DF2 relaxation with a search for a lower electronic state in our DFT code, 4 runs (108 atoms): 274 to 355 s each on 16 vCPUs (AMD EPYC 9755, Intel Xeon 6975P-C).", "r²SCAN+rVV10 spin–orbit single point in our DFT code (108 atoms): 14 s on one H200.", "r²SCAN+rVV10 spin–orbit single point with a search for a lower electronic state in our DFT code, 4 runs (108 atoms): 46 to 51 s each on one H100."]}